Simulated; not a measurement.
{"formula": "ZnSe", "space_group": "F-43m", "property": "the gap and the moments in a hybrid functional", "method": {"name": "a hybrid functional, starting from the crystal as relaxed in r²SCAN", "program": "dft", "settings": {"hybrid": "r2SCAN0"}, "run_in": "r²SCAN0", "as_run": ["The DFT code calculated the crystal as relaxed in r²SCAN, with no atom moved, in r²SCAN0, which has 25% exact exchange at every range, with the rest of exchange and correlation from r²SCAN."], "in_general": "Bands and any moments are made self-consistent in the hybrid from the ground state's magnetic order, with atoms held and without spin–orbit coupling. The less a crystal screens, the more exact exchange it needs. In our tests against 125 nonmagnetic solids' measured gaps, HSE06 was mostly nearer where PBE0 gave under 5 eV, which averaged 0.5 too wide. PBE0 was nearer above. Beyond 6.5 eV both fell short. The DFT code gives the levels and the moments, and our own scripts find the band edges among them."}, "notes": ["The DFT code calculated the crystal as relaxed in r²SCAN, with no atom moved, in r²SCAN0, which has 25% exact exchange at every range, with the rest of exchange and correlation from r²SCAN."], "structure": {"cell": {"a": 5.666}, "sites": [["Zn", "4a", 0, 0, 0], ["Se", "4c", 0.25, 0.25, 0.25]], "relaxed_in": "r²SCAN", "starting_structure": "a measured one from the Crystallography Open Database"}, "values": {"band_gap_by_r²SCAN0_in_eV": 3.4}, "notes_on_the_results": {"notes": ["Band gap (r²SCAN0): 3.40 eV, direct, at Γ. r²SCAN's own gap is 1.86 eV, and direct."]}, "run_times": {"this_calculation": ["r²SCAN0 single point (2 atoms, 6×6×6 k-mesh): 4 s on 16 vCPUs (Intel Xeon)."]}}